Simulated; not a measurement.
{"property": "hyperfine couplings of a paramagnetic defect, as ESR and ENDOR would see them", "host": "monoclinic HfO₂", "formula": "HfO2", "defect": "S on a site of O next to an interstitial H", "symbol": "S_O–H_i", "charge": 0, "spin_S": "1/2", "lies_on": "site 2 of O's 2 kinds (3 Hf at a mean 2.08 Å in the crystal)", "method": "Every coupling is calculated by DFT, and not measured, in the plane-wave PAW program VASP 6.6.1 (a patched build), with the tensors as in Szász, Hornos, Marsman and Gali (Phys. Rev. B 88, 075202). Each is under its method's name: the screened hybrid HSE06; DD-PBE0, an unscreened hybrid with a share of 1/ε∞ = 0.22 of exact exchange (with ε∞ from r²SCAN in our DFT code); the meta-GGA r²SCAN; or the GGA PBEsol. With less exact exchange a trapped carrier tends to spread further. The cell has 144 sites, on r²SCAN's lattice from our DFT code, with the Γ point alone, a cutoff of 400 eV and the PAW files H, Hf_sv, O and S_GW. The starting structure and the spin came from an earlier search over sites, shapes and spins, in r²SCAN and HSE06 in our DFT code. HSE06 relaxed it at that spin, aiming at forces under 0.05 eV/Å. Each method was then made self-consistent at that one structure and spin, from HSE06's orbitals. The contact term includes VASP's perturbative term for the core's polarisation at O, which VASP finds with a GGA's potential in every method. It leaves out the frozen core's polarisation at Hf and S. No quadrupole coupling is given for Hf, as the field gradient there depends too much on the PAW file or on spin–orbit coupling. The calculation is scalar-relativistic, with no spin–orbit coupling, and so has no g shift and no orbital term. It has no vibrations either. Nuclear spins, moments and abundances are from EasySpin's table, after Stone (IAEA INDC(NDS)-0658 and 0650).", "lab_check": "For nuclei other than transition-metal guests' own, the method passed its check against 73 measured couplings of 45 centres: HSE06's median error in a coupling's size was 7%, with 65 within 30%. DD-PBE0's was 7%, r²SCAN's 10% and PBEsol's 19%. HSE06's median error in 16 measured quadrupole couplings' sizes was 8%, and 58 of 71 centres had the point group of their source's model. Signs weren't checked, and many of the measured values were read from abstracts or from others' tables. Another 8 measured centres have no finished calculation.", "known_error": "In tests in HSE06 on a few centres, the largest coupling of the atom with the most spin changed by up to 7% in a cell twice as large (5 centres, in SiC, AlN, Si₃N₄ and HfO₂), by up to 3% with a higher cutoff and finer grids (9 centres), and by under 1% when relaxed further (10). In the first two of those tests, weaker couplings changed by up to 11% and 6%. All of those were at the Γ point. For five more centres in smaller cells of InGaZnO₄, In₂O₃ and ZnO, three of them at a mean-value point, the higher cutoff and finer grids changed none by over 4%. In narrower gaps the spin reaches further, and the errors are larger: for Se⁺ in Si, in PBEsol, 512 sites on a mesh changed the nearest Si's coupling by about 20%, and a weaker one by over a factor of two. Each PAW file was tested on a few small radicals or free ions, against all-electron X2C in PySCF in the same functional, with the coupling's operator by our own code. Each isotope below has VASP's error in a for the worst test with s-like spin, and for the worst with pure p or d spin, whose a comes from polarisation alone, where there was such a test. Those errors are percentages of the all-electron HSE06 value, and a positive one lies on the side away from zero. With p or d spin, much of r²SCAN's and PBEsol's difference from HSE06 in a is this error in the core's treatment, so b and the atoms' spins compare the functionals more fairly. The field gradients weren't tested in that way. Quadrupole couplings of B, Zn, Ga, Ge and In may be somewhat off. Searching 61 defects again, with three times the random moves, found a lower state at 7 of their 183 stable charges (4%).", "definitions": "Couplings are for H = S·A·I, with the state's whole spin S, and include the sign of the isotope's magnetic moment. The isotropic part a is the contact term. The axial part b is half of the dipolar principal value of largest size, so an axial tensor has a + 2b along its axis and a − b across it. At g = 2, 28.0 MHz splits a line by 1 mT. Vzz is the electric field gradient's principal value of largest size, and η is |Vxx − Vyy|/|Vzz|. In the methods other than HSE06, b and Vzz are from the principal values whose axes lie nearest to HSE06's. An atom's spin is the net spin, in electrons, of all the space that is nearer to it than to any other atom, so a vacancy's is shared among its neighbours. The parts by angular momentum are those within its PAW sphere, which misses much of a diffuse orbital and can take in some of a neighbour's. Places are in Å from the defect's middle. They and the axes are in the Cartesian frame of the primitive cell below. A small v is a vacancy.", "notes": ["In the search this charge was never the lowest, at any Fermi level in the gap, so it would be seen only out of equilibrium, as after light or irradiation.", "A list of an atom's neighbours stops at twelve, so more can lie within its range of lengths."], "structure_in_HSE06": {"in_words": "One S lies 0.75 Å from a 3-fold site of O, with 1 H at 1.84 Å, 3 Hf at 2.39 to 2.57 Å and 8 O at 2.60 to 3.01 Å. One H lies between the sites, with 1 S at 1.84 Å, 2 Hf at 1.98 to 2.36 Å and 2 O at 2.20 to 2.31 Å. Those two atoms are 1.84 Å apart.", "atoms_as_element_x_y_z_spin": ["S -0.13 -0.73 0.55 0.31", "H 0.13 0.73 -0.55 0.37", "Hf -1.17 1.41 0.78 0.11", "O 0.61 0.46 -2.68 0.04", "O 0.65 2.33 1.04 0.02", "Hf -0.62 -1.01 -1.96 0.00", "Hf 2.12 -1.51 0.27 0.01", "O -2.21 0.17 -0.98 0.02", "O 0.86 -3.11 0.89 0.03", "O -0.45 0.79 2.81 0.00", "O -1.76 2.74 -0.71 0.02", "O 1.10 3.10 -1.62 0.01", "O -1.73 -2.59 -0.77 0.00", "O 1.17 -2.03 -1.63 0.00", "O 2.94 0.11 -0.94 0.00", "O -2.69 0.13 1.69 0.00", "O -2.14 -2.43 1.87 0.02", "Hf 2.28 1.61 -2.37 0.00"]}, "spin_on_all_atoms_by_element": {"HSE06": {"H": 0.37, "Hf": 0.14, "O": 0.18, "S": 0.31}, "DD-PBE0": {"H": 0.37, "Hf": 0.14, "O": 0.18, "S": 0.31}, "r²SCAN": {"H": 0.36, "Hf": 0.14, "O": 0.19, "S": 0.31}, "PBEsol": {"H": 0.34, "Hf": 0.17, "O": 0.21, "S": 0.29}}, "isotopes": {"¹H": {"I": "1/2", "γ/2π_MHz/T": 42.577, "natural_abundance_percent": 99.9885, "tests_on_radicals": {"with s-like spin": {"all_electron_a_in_HSE06_MHz": 1440, "VASP's_error_percent": {"HSE06": 0, "r²SCAN": 1, "PBEsol": 0}}}}, "³³S": {"I": "3/2", "γ/2π_MHz/T": 3.272, "Q_barn": -0.0678, "natural_abundance_percent": 0.76, "tests_on_radicals": {"with s-like spin": {"all_electron_a_in_HSE06_MHz": 230, "VASP's_error_percent": {"HSE06": 1, "r²SCAN": -3, "PBEsol": 3}}, "with pure p spin": {"all_electron_a_in_HSE06_MHz": 34.3, "VASP's_error_percent": {"HSE06": -1, "r²SCAN": -18, "PBEsol": 18}}, "VASP's_error_in_b_in_HSE06_percent": 0}}, "¹⁷O": {"I": "5/2", "γ/2π_MHz/T": -5.774, "Q_barn": -0.0256, "natural_abundance_percent": 0.038, "tests_on_radicals": {"with s-like spin": {"all_electron_a_in_HSE06_MHz": -275, "VASP's_error_percent": {"HSE06": 3, "r²SCAN": 15, "PBEsol": 6}}, "with pure p spin": {"all_electron_a_in_HSE06_MHz": -58.8, "VASP's_error_percent": {"HSE06": 5, "r²SCAN": 69, "PBEsol": 19}}, "VASP's_error_in_b_in_HSE06_percent": 2}}, "¹⁷⁷Hf": {"I": "7/2", "γ/2π_MHz/T": 1.728, "Q_barn": 3.37, "natural_abundance_percent": 18.6, "tests_on_radicals": {"with pure d spin": "none", "with s-like spin": {"all_electron_a_in_HSE06_MHz": 511, "VASP's_error_percent": {"HSE06": 10, "r²SCAN": 10, "PBEsol": 12}}, "VASP's_error_in_b_in_HSE06_percent": -7}}}, "about_the_shells": "No symmetry was imposed on the runs. The approximate point group has those of the crystal's operations that keep the nearby atoms within 0.07 Å (0.2 Å in a flexible network, if its bonds match), and the main spins and their couplings within 15%, in HSE06 or on a mesh if one was run. Spins and tensors are averaged over it, since the supercell and its k-point often have less symmetry than the defect. Where they split like nuclei by more than that, the group found is too low. A shell is the nuclei of one element that lie about as far from the defect's middle and whose principal values match within about 5% of the largest, by symmetry or by chance. Its values are their mean, and its place, neighbours and axis are those of one of them. Only the defect's own atoms, those with the most spin and the most strongly coupled are given, and none that lies nearly as close to the defect's image in the next cell. The values are for one frozen structure, whose spin can be gathered on fewer atoms than ESR finds. A real centre that hops or tunnels between like distortions shows their average, and one on another of the host's sites may differ.", "approximate_point_group": "C1", "shells": [{"nucleus": "¹H", "count": 1, "role": "the defect's own and the one with the most spin in HSE06", "place_Å": "0.13 0.73 -0.55", "neighbours": "1 S at 1.84 Å and 2 Hf at 1.98 to 2.36 Å", "spin_on_each_atom": {"HSE06": 0.369, "DD-PBE0": 0.366, "r²SCAN": 0.365, "PBEsol": 0.338}, "spin_in_its_sphere_in_HSE06": {"s": 0.165, "p": 0.002}, "isotropic_a_MHz": {"HSE06": 632, "DD-PBE0": 627, "r²SCAN": 664, "PBEsol": 548}, "axial_b_MHz": {"HSE06": 8.05, "DD-PBE0": 7.97, "r²SCAN": 8.04, "PBEsol": 7.16}, "principal_values_in_HSE06_MHz": [649, 627, 622], "axis_of_b_in_HSE06": "0.70 -0.66 -0.27"}, {"nucleus": "³³S", "count": 1, "role": "the defect's own", "place_Å": "-0.13 -0.73 0.55", "from_the_nearest_atom_with_the_most_spin_Å": 1.84, "neighbours": "1 H at 1.84 Å and 3 Hf at 2.39 to 2.57 Å", "spin_on_each_atom": {"HSE06": 0.314, "DD-PBE0": 0.313, "r²SCAN": 0.307, "PBEsol": 0.288}, "spin_in_its_sphere_in_HSE06": {"s": 0.008, "p": 0.193, "d": 0.009}, "isotropic_a_MHz": {"HSE06": 20.0, "DD-PBE0": 18.7, "r²SCAN": 33.2, "PBEsol": 17.8}, "axial_b_MHz": {"HSE06": 33.1, "DD-PBE0": 33.0, "r²SCAN": 31.9, "PBEsol": 29.7}, "principal_values_in_HSE06_MHz": [86.3, -13.6, -12.6], "axis_of_b_in_HSE06": "0.21 0.80 -0.56", "quadrupole_coupling_eQVzz/h_MHz": {"HSE06": -20.1, "DD-PBE0": -20.1, "r²SCAN": -19.4, "PBEsol": -19.6}, "η_in_HSE06": 0.27}, {"nucleus": "¹⁷O", "count": 1, "place_Å": "0.61 0.46 -2.68", "from_the_nearest_atom_with_the_most_spin_Å": 2.2, "neighbours": "3 Hf at 2.05 to 2.13 Å and 1 H at 2.20 Å", "spin_on_each_atom": {"HSE06": 0.039, "DD-PBE0": 0.04, "r²SCAN": 0.042, "PBEsol": 0.043}, "spin_in_its_sphere_in_HSE06": {"s": 0.003, "p": 0.033}, "isotropic_a_MHz": {"HSE06": -23.2, "DD-PBE0": -22.9, "r²SCAN": -25.7, "PBEsol": -20.4}, "core's_part_of_a_in_HSE06_MHz": 5.42, "axial_b_MHz": {"HSE06": -6.85, "DD-PBE0": -6.89, "r²SCAN": -7.33, "PBEsol": -7.04}, "principal_values_in_HSE06_MHz": [-36.9, -16.5, -16.2], "axis_of_b_in_HSE06": "-0.33 0.30 0.90", "quadrupole_coupling_eQVzz/h_MHz": {"HSE06": 1.13, "DD-PBE0": 1.09, "r²SCAN": 0.94, "PBEsol": 0.87}, "η_in_HSE06": 0.54}, {"nucleus": "¹⁷⁷Hf", "count": 1, "place_Å": "-1.17 1.41 0.78", "from_the_nearest_atom_with_the_most_spin_Å": 1.98, "neighbours": "1 H at 1.98 Å, 6 O at 2.05 to 2.39 Å and 1 S at 2.39 Å", "spin_on_each_atom": {"HSE06": 0.106, "DD-PBE0": 0.106, "r²SCAN": 0.104, "PBEsol": 0.11}, "spin_in_its_sphere_in_HSE06": {"p": 0.004, "d": 0.115}, "isotropic_a_MHz": {"HSE06": -18.0, "DD-PBE0": -17.4, "r²SCAN": -17.6, "PBEsol": -14.1}, "axial_b_MHz": {"HSE06": 7.97, "DD-PBE0": 8.01, "r²SCAN": 7.35, "PBEsol": 8.09}, "principal_values_in_HSE06_MHz": [-29.5, -22.5, -2.07], "axis_of_b_in_HSE06": "-0.34 -0.40 0.85"}, {"nucleus": "¹⁷O", "count": 1, "place_Å": "0.86 -3.11 0.89", "from_the_nearest_atom_with_the_most_spin_Å": 4.16, "neighbours": "3 Hf at 2.08 to 2.12 Å", "spin_on_each_atom": {"HSE06": 0.029, "DD-PBE0": 0.029, "r²SCAN": 0.03, "PBEsol": 0.032}, "spin_in_its_sphere_in_HSE06": {"s": 0.002, "p": 0.021}, "isotropic_a_MHz": {"HSE06": -14.8, "DD-PBE0": -14.6, "r²SCAN": -15.9, "PBEsol": -13.5}, "core's_part_of_a_in_HSE06_MHz": 3.41, "axial_b_MHz": {"HSE06": -4.4, "DD-PBE0": -4.44, "r²SCAN": -4.63, "PBEsol": -4.58}, "principal_values_in_HSE06_MHz": [-23.6, -10.4, -10.3], "axis_of_b_in_HSE06": "-0.48 0.85 0.20", "quadrupole_coupling_eQVzz/h_MHz": {"HSE06": -1.32, "DD-PBE0": -1.28, "r²SCAN": -1.18, "PBEsol": -1.08}, "η_in_HSE06": 0.74}, {"nucleus": "¹⁷O", "count": 1, "place_Å": "-2.14 -2.43 1.87", "from_the_nearest_atom_with_the_most_spin_Å": 4.58, "neighbours": "4 Hf at 2.14 to 2.28 Å", "spin_on_each_atom": {"HSE06": 0.02, "DD-PBE0": 0.02, "r²SCAN": 0.02, "PBEsol": 0.021}, "spin_in_its_sphere_in_HSE06": {"s": 0.001, "p": 0.01}, "isotropic_a_MHz": {"HSE06": -12.7, "DD-PBE0": -12.7, "r²SCAN": -13.6, "PBEsol": -12.1}, "core's_part_of_a_in_HSE06_MHz": 1.52, "axial_b_MHz": {"HSE06": -2.2, "DD-PBE0": -2.22, "r²SCAN": -2.34, "PBEsol": -2.27}, "principal_values_in_HSE06_MHz": [-17.2, -10.6, -10.5], "axis_of_b_in_HSE06": "0.67 0.57 -0.48", "quadrupole_coupling_eQVzz/h_MHz": {"HSE06": -0.88, "DD-PBE0": -0.88, "r²SCAN": -0.87, "PBEsol": -0.82}, "η_in_HSE06": 0.44}, {"nucleus": "¹⁷O", "count": 1, "place_Å": "0.65 2.33 1.04", "from_the_nearest_atom_with_the_most_spin_Å": 2.31, "neighbours": "3 Hf at 2.05 to 2.11 Å and 1 H at 2.31 Å", "spin_on_each_atom": {"HSE06": 0.018, "DD-PBE0": 0.019, "r²SCAN": 0.019, "PBEsol": 0.02}, "spin_in_its_sphere_in_HSE06": {"s": 0.001, "p": 0.012}, "isotropic_a_MHz": {"HSE06": -5.12, "DD-PBE0": -5.0, "r²SCAN": -6.83, "PBEsol": -3.53}, "core's_part_of_a_in_HSE06_MHz": 1.98, "axial_b_MHz": {"HSE06": -2.87, "DD-PBE0": -2.88, "r²SCAN": -3.09, "PBEsol": -2.85}, "principal_values_in_HSE06_MHz": [-10.9, -2.48, -2.03], "axis_of_b_in_HSE06": "-0.11 0.39 0.91", "quadrupole_coupling_eQVzz/h_MHz": {"HSE06": -0.89, "DD-PBE0": -0.87, "r²SCAN": -0.77, "PBEsol": -0.73}, "η_in_HSE06": 0.64}, {"nucleus": "¹⁷⁷Hf", "count": 1, "place_Å": "-0.62 -1.01 -1.96", "from_the_nearest_atom_with_the_most_spin_Å": 2.36, "neighbours": "6 O at 2.05 to 2.26 Å, 1 H at 2.36 Å and 1 S at 2.57 Å", "spin_on_each_atom": {"HSE06": 0.0, "DD-PBE0": 0.0, "r²SCAN": 0.0, "PBEsol": 0.002}, "isotropic_a_MHz": {"HSE06": -8.63, "DD-PBE0": -8.45, "r²SCAN": -8.75, "PBEsol": -6.79}, "axial_b_MHz": {"HSE06": -0.66, "DD-PBE0": -0.64, "r²SCAN": -0.68, "PBEsol": -0.49}, "principal_values_in_HSE06_MHz": [-9.94, -8.4, -7.56], "axis_of_b_in_HSE06": "0.43 0.64 0.63"}], "agreement_between_methods": {"about": "Each is against HSE06. The overlap is 1 − Σ|s − s′|/Σ(|s| + |s′|) over all atoms, and is 1 where their spins are the same. The counts and the mean are over the shells above that have a principal value of 5 MHz or more in HSE06, and the mean is of the changes' sizes, in the principal value whose axis lies nearest to that of HSE06's largest. DD-PBE0 has nearly HSE06's share of exact exchange in this host, so their agreement is little test.", "DD-PBE0": {"overlap_of_the_atoms'_spins": 1.0, "shells_with_the_same_sign_of_a": "8 of 8", "same_strongest_shell": true, "mean_change_in_the_largest_principal_value_percent": 1}, "r²SCAN": {"overlap_of_the_atoms'_spins": 0.99, "shells_with_the_same_sign_of_a": "8 of 8", "same_strongest_shell": true, "mean_change_in_the_largest_principal_value_percent": 8}, "PBEsol": {"overlap_of_the_atoms'_spins": 0.94, "shells_with_the_same_sign_of_a": "8 of 8", "same_strongest_shell": true, "mean_change_in_the_largest_principal_value_percent": 11}}, "host_crystal": {"space_group": "P2_1/c", "primitive_cell_Å": ["5.1136 0.0000 -0.0068", "0.0000 5.1816 0.0000", "-0.8647 0.0000 5.2237"], "supercell_matrix": [[-1, 2, -1], [1, 2, 1], [2, -1, -1]], "nearest_image_Å": 12.4}, "run_times": ["a rough start in PBEsol or PBEsol+U, an HSE06 relaxation, and the couplings in HSE06 and then in the three other methods, in VASP (145 atoms): 8,300 s on 16 vCPUs (AMD EPYC)."]}